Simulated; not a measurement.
{"formula": "MoRhSi", "space_group": "Pnma", "property": "relaxed structure and formation energy", "method": {"name": "r²SCAN", "program": "dft", "known_error": "On alloys and other crystals with few anions or none in our tests, it missed measured formation enthalpies by 0.05 eV per atom and volumes by 1.5% on average. Its competing phases and elements may have used any of our builds. Put on one zero, their energies agreed within 0.13 meV per atom in nine of ten, but about one magnetic run in fifty ended in another state."}, "notes": ["A learned potential took the relaxation's first steps, and DFT finished it. No distortion of lower symmetry was looked for, except any that an order of spins or orbitals brings, so the crystal may be unstable against one.", "The hull is built from a list of measured and predicted phases of these elements, in the same method. Most of those were relaxed by a learned potential and then loosely by DFT, which in a few left the potential's cell as it was.", "In our tests the cohesive energies of 22 transition metals missed by 0.4 eV per atom on average, and a compound carries its elements' errors in proportion.", "The states at the Fermi level are averaged over about 0.1 eV.", "The formation energy is relative to bcc Mo, fcc Rh and diamond Si.", "Our list of phases has no other structure of this formula, so none was compared.", "r²SCAN can give a metal moments that are too large, or that the real one lacks, and can choose the wrong order."], "caution": "Some of these results are doubtful; see the notes after them.", "structure": {"cell": {"a": 6.207, "b": 3.792, "c": 7.109}, "sites": [["Mo", "4c", 0.0276, 0.25, 0.1687], ["Rh", "4c", 0.1459, 0.25, 0.5614], ["Si", "4c", 0.2645, 0.25, 0.8752]], "relaxed_in": "r²SCAN", "before_relaxation": {"source": "a calculated one from the Alexandria database", "space_group": "Pnma", "cell": {"a": 6.208, "b": 3.827, "c": 7.158}, "sites": [["Mo", "4c", 0.0279, 0.25, 0.1698], ["Rh", "4c", 0.146, 0.25, 0.5618], ["Si", "4c", 0.2609, 0.25, 0.877]]}}, "values": {"formation_energy_eV_per_atom": -0.58, "energy_above_hull_meV_per_atom": 43, "cohesive_energy_eV_per_atom": 5.83, "band_gap_eV": 0.0, "states_at_fermi_level_per_eV_per_atom": 0.25, "unenhanced_sommerfeld_coefficient_mJ_per_K2_per_mol_of_atoms": 0.59, "density_g_per_cm3": 9.01, "volume_Å3_per_atom": 13.94, "magnetic_order": "antiferromagnetic", "kind_of_order_is_decided_in_this_method": false, "net_moment_μB_per_formula_unit": 0.0, "dimensions_of_bonding": 3, "is_polar": false, "nearest_neighbours_Å": {"Rh–Si": 2.35, "Mo–Si": 2.55}, "neighbours": {"Mo": "5 Si (1 at 2.55, 2 at 2.64 and 2 at 2.72 Å), 6 Rh (3 at 2.88, 1 at 2.89 and 2 at 2.90 Å) and 4 Mo (2 at 3.08 and 2 at 3.31 Å)", "Rh": "4 Si (1 at 2.35, 2 at 2.38 and 1 at 2.41 Å), 2 Rh at 2.76 Å and 6 Mo (3 at 2.88, 1 at 2.89 and 2 at 2.90 Å) [distorted cuboctahedron]", "Si": "4 Rh (1 at 2.35, 2 at 2.38 and 1 at 2.41 Å) and 5 Mo (1 at 2.55, 2 at 2.64 and 2 at 2.72 Å)"}, "shortest_distances_of_other_pairs_Å": {"Si–Si": 3.58}, "lowest_mixture_of_other_formulas": [{"formula": "Rh3Si2", "space_group": "P-3m1", "share_of_atoms": 0.556, "formation_energy_eV_per_atom": -0.858, "structure_is_from": "the Materials Project"}, {"formula": "Mo3Si", "space_group": "Pm-3n", "share_of_atoms": 0.444, "formation_energy_eV_per_atom": -0.329, "structure_is_from": "the Materials Project"}], "energy_above_that_mixture_meV_per_atom": 43}, "notes_on_the_results": {"notes": ["The magnetic order is undecided, since the lowest states are too close to rank with confidence.", "It has no gap, as the valence and conduction bands overlap, by at least 0.22 eV."]}, "run_times": {"relaxation_and_ground_state": ["The learned potential PET-MAD, first guess at the structure, which DFT may not use (12 atoms): 14 s on 4 vCPUs (AMD EPYC).", "r²SCAN single point, 8 runs (12 atoms): from 11 s (200 k-points, light settings) to 32 s (200 k-points, spin-polarised, light settings) on 4 vCPUs (AMD EPYC), summing to 2.6 min.", "r²SCAN single point, 15 runs (spin-polarised): from 10 s (12 atoms, 200 k-points, light settings) to 30 s (12 atoms, 528 k-points) on 16 vCPUs (AMD EPYC), summing to 5.4 min.", "r²SCAN relaxation, 4 runs (spin-polarised): from 17 s (12 atoms, 224 k-points, 6 steps) to 56 s (24 atoms, 264 k-points, 5 steps) on 16 vCPUs (AMD EPYC), summing to 2.2 min.", "r²SCAN single point with band energies, 5 runs (12 atoms, 528 k-points, spin-polarised): from 19 s (bands at 15 k-points) to 52 s (bands at 371 k-points) on 16 vCPUs (AMD EPYC), summing to 2.9 min.", "Together these used 3.0 vCPU-hours."]}}